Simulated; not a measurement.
{"material": "AlN/In₀.₁₂₅Al₀.₁₈₇₅Ga₀.₆₈₇₅N on GaN(0001)", "family": "junctions of wurtzite nitrides and oxides", "design": {"substrate": "GaN", "face": "0001", "first": "AlN", "second": "In0.125Al0.1875Ga0.6875N"}, "junction": "AlN/In₀.₁₂₅Al₀.₁₈₇₅Ga₀.₆₈₇₅N on GaN(0001)", "substrate": "GaN", "face": "0001", "method": "VASP 6.6.1, with our DFT code for larger cells. Each layer is strained to the substrate's lattice and relaxed in r²SCAN+rVV10. Its band edges are HSE06's, plus the shift that spin–orbit coupling gives the valence edge in r²SCAN. A superlattice of the two, relaxed in r²SCAN, lines them up. An alloy's conduction edge is the centre of its lowest unfolded valley. For the second layer, our DFT code then relaxed the small cell and several random ones of 256 atoms in r²SCAN+rVV10, under the same strain, and calculated their levels in HSE06. The random cells' mean edges take the place of the small cell's. They are lined up with that cell by the mean potential at their atoms. The two programs' energies are matched at the small cell's highest filled and lowest empty levels, and our DFT code's unfolded weights are scaled to match VASP's in the small cell. The superlattice, the spin–orbit shift and the structures that are shown are the small cell's.", "check_against_measurements": {"summary": "Against ten measured wurtzite junctions, all with GaN or ZnO as one side, changes in the barrier for holes were worse than predicting none. That comes from ScAlN on GaN, which missed a second-hand value (Jin et al., 2020, as quoted by Lonergan et al., 2026) by 0.79 eV. Our DFT code gives the same barrier within 0.01, and the cause is unchecked. Scandium was left out of these rules after that was seen. The other nine missed by 0.07 on average, where their measured barriers average only 0.11 and none is over 0.25, so they miss the bar too. Of four barriers for electrons, two came out at about half the measured value, and one at over twice it. Larger barriers are unchecked, and the gaps weren't scored.", "properties": {"barrier for electrons": {"bar": "missed, with only four measured junctions against the six needed, which were 0.18 eV off on barriers that average 0.33", "least_change_taken_as_resolved": "0.35 eV"}, "barrier for holes": {"bar": "missed, with an error in a change of 0.25 eV, or 0.09 without one junction with scandium, where predicting no change has 0.17 and the bar is half of that", "least_change_taken_as_resolved": "0.35 eV"}}, "failed": {"barrier for holes, counting one junction with scandium, which was then left out of the family": "an error in a change of 0.25 eV, against a bar of 0.09 and 0.17 for predicting no change"}}, "limits": "The atoms are at rest and the interfaces abrupt. Each layer is taken as coherent and uniform, whether or not it could be grown so. This method's gaps are mostly too small, by up to about 0.3 eV in cubic III–V compounds, 0.5 in cubic II–VI ones and 0.9 in ZnO, so it can close a narrow gap that is really open. On this polar face the layers' polarisation gives them fields. The barriers are the steps at the interfaces, without those. In the second layer, the small cell lines indium up in a chain, which tends to lift and split its top valence levels. That is why the edges are from larger cells. The splitting and the structures that are shown, the superlattice's too, have the chain, and aren't the random alloy's. The random cells' standard errors are only from the scatter between them, and their edges aren't known to have converged with their size. The line-up is the mean over two cuts of the alloy's cell, of which the first is shown. The check against measurements was made without the larger cells, so it doesn't test that step.", "definition": "A barrier is the step in energy that a carrier meets in passing from the first layer into the second, as the mean of the superlattice's two interfaces. For electrons it is the second layer's conduction edge less the first's, and for holes the first layer's valence edge less the second's.", "barriers_eV": {"HSE06": {"electrons": -1.511, "holes": -0.511}, "HSE06 with spin–orbit coupling": {"electrons": -1.511, "holes": -0.506}}, "alignment_as_calculated": "of type I, with both carriers in the second layer", "fields_along_0001_in_the_superlattices_layers_MV_per_cm": [7.6, -6.2], "first_layer": {"material": "AlN", "cell": "four atoms", "unstrained_a_by_Vegards_law_A": 3.102, "mean_strain_in_plane_percent": 2.58, "strain_along_growth_axis_percent": -1.56, "mean_tensile_stress_in_plane_GPa": 11.5, "mean_bond_lengths_A": {"Al–N": 1.913}, "band_gap_eV": {"HSE06": 5.08, "HSE06 with spin–orbit coupling": 5.08}, "HSE06_valleys_above_conduction_edge_eV": {"Γ": [0.0], "U": [1.04, 1.04, 1.04], "K": [1.26], "M": [1.55, 1.55, 1.55]}, "r2SCAN_splitting_of_top_two_valence_bands_eV": 0.531, "structure_before_relaxing": {"cell_A": [[3.182, 0.0, 0.0], [-1.591, 2.756, 0.0], [0.0, 0.0, 4.895]], "symbols": ["Al", "N", "Al", "N"], "positions_A": [[0.0, 1.837, 1.224], [0.0, 1.837, 3.059], [1.591, 0.919, 3.671], [1.591, 0.919, 0.612]]}, "structure_after_relaxing": {"cell_A": [[3.182, 0.0, 0.0], [-1.591, 2.756, 0.0], [0.0, 0.0, 4.892]], "symbols": ["Al", "N", "Al", "N"], "positions_A": [[0.0, 1.837, 1.189], [-0.0, 1.837, 3.092], [1.591, 0.919, 3.635], [1.591, 0.919, 0.646]]}}, "second_layer": {"material": "In0.125Al0.1875Ga0.6875N", "cell": "one special quasirandom structure of 32 atoms, and 6 random cells of 256 for its edges", "unstrained_a_by_Vegards_law_A": 3.212, "mean_strain_in_plane_percent": -0.93, "strain_along_growth_axis_percent": 0.73, "mean_tensile_stress_in_plane_GPa": -3.8, "mean_bond_lengths_A": {"Al–N": 1.898, "Ga–N": 1.949, "In–N": 2.089}, "band_gap_eV": {"HSE06": 3.058, "HSE06 with spin–orbit coupling": 3.063}, "standard_errors_of_the_random_cells_mean_eV": {"valence_edge": 0.017, "conduction_edge": 0.006, "gap": 0.022}, "small_cells_HSE06_valleys_above_its_own_conduction_edge_eV": {"Γ": [0.0], "U": [2.14, 2.13, 2.13], "K": [2.91], "M": [3.18, 3.16, 3.16]}, "small_cells_r2SCAN_splitting_of_top_two_valence_bands_by_strain_and_its_low_symmetry_eV": 0.162, "small_cells_own_highest_level_above_the_valence_edge_eV": 0.115, "structure_before_relaxing": {"cell_A": [[6.364, 0.0, 0.0], [-3.182, 5.511, 0.0], [0.0, 0.0, 10.475]], "symbols": ["Ga", "N", "Ga", "N", "Al", "N", "Ga", "N", "Ga", "N", "Ga", "N", "Ga", "N", "Al", "N", "Ga", "N", "Ga", "N", "In", "N", "Ga", "N", "Al", "N", "Ga", "N", "In", "N", "Ga", "N"], "positions_A": [[0.0, 1.837, 1.309], [0.0, 1.837, 3.273], [1.591, 0.919, 3.928], [1.591, 0.919, 0.655], [0.0, 1.837, 6.547], [0.0, 1.837, 8.511], [1.591, 0.919, 9.165], [1.591, 0.919, 5.892], [-1.591, 4.593, 1.309], [-1.591, 4.593, 3.273], [0.0, 3.674, 3.928], [0.0, 3.674, 0.655], [-1.591, 4.593, 6.547], [-1.591, 4.593, 8.511], [0.0, 3.674, 9.165], [0.0, 3.674, 5.892], [3.182, 1.837, 1.309], [3.182, 1.837, 3.273], [4.773, 0.919, 3.928], [4.773, 0.919, 0.655], [3.182, 1.837, 6.547], [3.182, 1.837, 8.511], [4.773, 0.919, 9.165], [4.773, 0.919, 5.892], [1.591, 4.593, 1.309], [1.591, 4.593, 3.273], [3.182, 3.674, 3.928], [3.182, 3.674, 0.655], [1.591, 4.593, 6.547], [1.591, 4.593, 8.511], [3.182, 3.674, 9.165], [3.182, 3.674, 5.892]]}, "structure_after_relaxing": {"cell_A": [[6.364, 0.0, 0.0], [-3.182, 5.511, 0.0], [0.0, 0.0, 10.492]], "symbols": ["Ga", "N", "Ga", "N", "Al", "N", "Ga", "N", "Ga", "N", "Ga", "N", "Ga", "N", "Al", "N", "Ga", "N", "Ga", "N", "In", "N", "Ga", "N", "Al", "N", "Ga", "N", "In", "N", "Ga", "N"], "positions_A": [[0.003, 1.846, 1.308], [0.01, 1.844, 3.239], [1.571, 0.91, 3.918], [1.577, 0.913, 0.655], [-0.007, 1.838, 6.535], [-0.007, 1.88, 8.485], [1.567, 0.914, 9.199], [1.465, 0.888, 5.878], [-1.578, 4.592, 1.306], [-1.575, 4.6, 3.243], [-0.009, 3.665, 3.907], [0.023, 3.684, 0.621], [-1.589, 4.588, 6.543], [-1.558, 4.569, 8.544], [-0.011, 3.661, 9.21], [-0.085, 3.582, 5.861], [3.171, 1.828, 1.314], [3.169, 1.826, 3.272], [4.788, 0.917, 3.865], [4.779, 0.882, 0.72], [3.193, 1.842, 6.576], [3.189, 1.843, 8.698], [4.796, 0.93, 9.265], [4.911, 0.99, 5.788], [1.573, 4.584, 1.298], [1.572, 4.585, 3.204], [3.188, 3.687, 3.847], [3.153, 3.696, 0.73], [1.594, 4.596, 6.593], [1.561, 4.575, 8.716], [3.198, 3.688, 9.276], [3.281, 3.739, 5.759]]}}, "superlattice_before_relaxing": {"cell_A": [[6.364, 0.0, 0.0], [-3.182, 5.511, 0.0], [0.0, 0.0, 30.415]], "symbols": ["Al", "N", "Al", "N", "Al", "N", "Al", "N", "Al", "N", "Al", "N", "Al", "N", "Al", "N", "Al", "N", "Al", "N", "Al", "N", "Al", "N", "Al", "N", "Al", "N", "Al", "N", "Al", "N", "Al", "N", "Al", "N", "Al", "N", "Al", "N", "Al", "N", "Al", "N", "Al", "N", "Al", "N", "Ga", "N", "Ga", "N", "Al", "N", "Ga", "N", "Ga", "N", "Ga", "N", "Ga", "N", "Al", "N", "Ga", "N", "Ga", "N", "In", "N", "Ga", "N", "Al", "N", "Ga", "N", "In", "N", "Ga", "N", "Ga", "N", "Ga", "N", "Ga", "N", "Ga", "N", "Ga", "N", "Ga", "N", "Al", "N", "Ga", "N"], "positions_A": [[0.0, 1.837, 1.189], [0.0, 1.837, 3.092], [1.591, 0.919, 3.635], [1.591, 0.919, 0.646], [0.0, 1.837, 6.081], [0.0, 1.837, 7.984], [1.591, 0.919, 8.528], [1.591, 0.919, 5.538], [0.0, 1.837, 10.974], [0.0, 1.837, 12.877], [1.591, 0.919, 13.42], [1.591, 0.919, 10.431], [-1.591, 4.593, 1.189], [-1.591, 4.593, 3.092], [0.0, 3.674, 3.635], [0.0, 3.674, 0.646], [-1.591, 4.593, 6.081], [-1.591, 4.593, 7.984], [0.0, 3.674, 8.528], [0.0, 3.674, 5.538], [-1.591, 4.593, 10.974], [-1.591, 4.593, 12.877], [0.0, 3.674, 13.42], [0.0, 3.674, 10.431], [3.182, 1.837, 1.189], [3.182, 1.837, 3.092], [4.773, 0.919, 3.635], [4.773, 0.919, 0.646], [3.182, 1.837, 6.081], [3.182, 1.837, 7.984], [4.773, 0.919, 8.528], [4.773, 0.919, 5.538], [3.182, 1.837, 10.974], [3.182, 1.837, 12.877], [4.773, 0.919, 13.42], [4.773, 0.919, 10.431], [1.591, 4.593, 1.189], [1.591, 4.593, 3.092], [3.182, 3.674, 3.635], [3.182, 3.674, 0.646], [1.591, 4.593, 6.081], [1.591, 4.593, 7.984], [3.182, 3.674, 8.528], [3.182, 3.674, 5.538], [1.591, 4.593, 10.974], [1.591, 4.593, 12.877], [3.182, 3.674, 13.42], [3.182, 3.674, 10.431], [0.003, 1.846, 15.985], [0.01, 1.844, 17.917], [1.571, 0.91, 18.595], [1.577, 0.913, 15.332], [-0.007, 1.838, 21.212], [-0.007, 1.88, 23.162], [1.567, 0.914, 23.877], [1.465, 0.888, 20.555], [-1.578, 4.592, 15.983], [-1.575, 4.6, 17.921], [-0.009, 3.665, 18.584], [0.023, 3.684, 15.299], [-1.589, 4.588, 21.22], [-1.558, 4.569, 23.221], [-0.011, 3.661, 23.887], [-0.085, 3.582, 20.538], [3.171, 1.828, 15.991], [3.169, 1.826, 17.949], [4.788, 0.917, 18.543], [4.779, 0.882, 15.397], [3.193, 1.842, 21.253], [3.189, 1.843, 23.376], [4.796, 0.93, 23.943], [4.911, 0.99, 20.465], [1.573, 4.584, 15.975], [1.572, 4.585, 17.881], [3.188, 3.687, 18.524], [3.153, 3.696, 15.407], [1.594, 4.596, 21.27], [1.561, 4.575, 23.393], [3.198, 3.688, 23.954], [3.281, 3.739, 20.437], [0.003, 1.846, 26.477], [0.01, 1.844, 28.408], [1.571, 0.91, 29.087], [1.577, 0.913, 25.824], [-1.578, 4.592, 26.475], [-1.575, 4.6, 28.412], [-0.009, 3.665, 29.076], [0.023, 3.684, 25.79], [3.171, 1.828, 26.483], [3.169, 1.826, 28.441], [4.788, 0.917, 29.034], [4.779, 0.882, 25.889], [1.573, 4.584, 26.467], [1.572, 4.585, 28.373], [3.188, 3.687, 29.016], [3.153, 3.696, 25.899]]}, "superlattice_after_relaxing": {"cell_A": [[6.364, 0.0, 0.0], [-3.182, 5.511, 0.0], [0.0, 0.0, 30.415]], "symbols": ["Al", "N", "Al", "N", "Al", "N", "Al", "N", "Al", "N", "Al", "N", "Al", "N", "Al", "N", "Al", "N", "Al", "N", "Al", "N", "Al", "N", "Al", "N", "Al", "N", "Al", "N", "Al", "N", "Al", "N", "Al", "N", "Al", "N", "Al", "N", "Al", "N", "Al", "N", "Al", "N", "Al", "N", "Ga", "N", "Ga", "N", "Al", "N", "Ga", "N", "Ga", "N", "Ga", "N", "Ga", "N", "Al", "N", "Ga", "N", "Ga", "N", "In", "N", "Ga", "N", "Al", "N", "Ga", "N", "In", "N", "Ga", "N", "Ga", "N", "Ga", "N", "Ga", "N", "Ga", "N", "Ga", "N", "Ga", "N", "Al", "N", "Ga", "N"], "positions_A": [[-0.005, 1.834, 1.166], [-0.004, 1.835, 3.061], [1.588, 0.917, 3.624], [1.586, 0.916, 0.618], [-0.002, 1.835, 6.085], [-0.001, 1.836, 7.978], [1.59, 0.917, 8.544], [1.588, 0.917, 5.518], [-0.003, 1.836, 11.002], [-0.003, 1.837, 12.896], [1.594, 0.919, 13.446], [1.591, 0.918, 10.44], [-1.597, 4.59, 1.166], [-1.595, 4.59, 3.061], [-0.004, 3.672, 3.626], [-0.001, 3.674, 0.616], [-1.594, 4.591, 6.084], [-1.592, 4.592, 7.978], [-0.001, 3.673, 8.543], [-0.003, 3.672, 5.52], [-1.592, 4.59, 11.002], [-1.592, 4.589, 12.896], [0.005, 3.676, 13.457], [-0.001, 3.673, 10.436], [3.179, 1.836, 1.162], [3.18, 1.836, 3.058], [4.769, 0.917, 3.627], [4.769, 0.912, 0.608], [3.179, 1.835, 6.083], [3.18, 1.835, 7.976], [4.771, 0.917, 8.54], [4.77, 0.917, 5.52], [3.184, 1.838, 11.001], [3.187, 1.84, 12.896], [4.773, 0.914, 13.464], [4.772, 0.918, 10.433], [1.588, 4.591, 1.171], [1.588, 4.591, 3.064], [3.179, 3.671, 3.627], [3.175, 3.674, 0.607], [1.589, 4.591, 6.083], [1.589, 4.591, 7.977], [3.181, 3.673, 8.54], [3.18, 3.672, 5.52], [1.592, 4.592, 10.997], [1.594, 4.593, 12.889], [3.18, 3.675, 13.466], [3.182, 3.673, 10.432], [0.006, 1.841, 15.962], [0.012, 1.843, 17.913], [1.574, 0.913, 18.58], [1.597, 0.921, 15.33], [-0.004, 1.841, 21.208], [-0.004, 1.883, 23.175], [1.568, 0.915, 23.879], [1.466, 0.889, 20.56], [-1.582, 4.596, 15.966], [-1.576, 4.602, 17.921], [-0.005, 3.667, 18.564], [0.04, 3.697, 15.349], [-1.584, 4.591, 21.215], [-1.555, 4.571, 23.235], [-0.011, 3.663, 23.891], [-0.084, 3.582, 20.539], [3.181, 1.834, 15.985], [3.177, 1.831, 17.958], [4.795, 0.922, 18.54], [4.773, 0.878, 15.363], [3.191, 1.841, 21.246], [3.189, 1.843, 23.386], [4.798, 0.931, 23.935], [4.913, 0.992, 20.477], [1.589, 4.592, 15.978], [1.584, 4.592, 17.893], [3.195, 3.69, 18.526], [3.149, 3.694, 15.367], [1.592, 4.596, 21.264], [1.56, 4.576, 23.404], [3.2, 3.69, 23.945], [3.284, 3.742, 20.451], [-0.002, 1.845, 26.488], [-0.003, 1.839, 28.444], [1.588, 0.917, 29.068], [1.575, 0.913, 25.846], [-1.585, 4.589, 26.481], [-1.591, 4.591, 28.441], [0.003, 3.677, 29.065], [0.021, 3.683, 25.811], [3.176, 1.834, 26.469], [3.175, 1.833, 28.435], [4.767, 0.906, 29.049], [4.781, 0.884, 25.895], [1.578, 4.586, 26.456], [1.579, 4.587, 28.37], [3.168, 3.676, 29.046], [3.153, 3.698, 25.901]]}, "run_times": ["r²SCAN+rVV10 relaxation of the 32-atom cell in our DFT code (32 atoms): 30 s on 16 vCPUs (Intel Xeon).", "HSE06 levels of the 32-atom cell in our DFT code (32 atoms): 61 s on 16 vCPUs (Intel Xeon).", "r²SCAN+rVV10 relaxation of a random cell of 256 atoms in our DFT code, 6 runs (256 atoms): 154 to 571 s each on 32 vCPUs (AMD EPYC, Intel Xeon).", "HSE06 levels of a random cell of 256 atoms in our DFT code, 6 runs (256 atoms): 142 to 353 s each on 32 vCPUs (AMD EPYC, Intel Xeon)."]}